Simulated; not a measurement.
{"formula": "Cu2Ge3O8", "space_group": "C2/m", "property": "band gap and magnetic moments under pressure", "method": {"name": "r²SCAN, from cells of slightly less and more volume with the shape and atoms relaxed, at 0 K", "program": "dft", "known_error": "In our tests of r²SCAN on nine mostly stiff crystals without moments, the gap's dE/d ln V was on average 1.0 eV from the measured one and its dE/dP 7 meV per GPa, though a soft crystal's error per GPa can be many times that, and those tests say nothing of a magnet's slopes."}, "notes": ["The remaining notes are on the crystal's structure and ground state.", "r²SCAN can choose the wrong magnetic order, or give one to a crystal that really has none."], "caution": "The crystal's structure or ground state is in some doubt; see the notes after the results.", "values": {"gap_slope_with_pressure_meV_per_GPa": -8.1, "gap_slope_with_log_volume_eV": 1.27, "least_direct_gap_slope_with_log_volume_eV": 1.22, "log_moment_slope_with_log_volume": 0.03, "hydrostatic_bulk_modulus_GPa": 157}, "structure": {"cell": {"a": 9.783, "b": 5.63, "c": 4.956, "beta": 101.15}, "sites": [["Cu", "4i", 0.2806, 0, 0.9314], ["Ge", "2a", 0, 0, 0], ["Ge", "4h", 0, 0.2616, 0.5], ["O", "4i", 0.0962, 0, 0.3633], ["O", "4i", 0.3954, 0, 0.6084], ["O", "8j", 0.1169, 0.2269, 0.868]], "relaxed_in": "r²SCAN", "starting_structure": "a calculated one from the Alexandria database"}, "ground_state": {"method": "r²SCAN", "program": "dft", "energy_above_hull_meV_per_atom": 81, "band_gap_eV": 1.03, "magnetic_order": "antiferromagnetic"}, "notes_on_the_results": {"notes": ["With 2% less and more volume (steps of 0.02 in ln V), and the shape and atoms relaxed, in the same magnetic order, the pressure changes by +3.31 and −2.98 GPa, which is a bulk modulus of 157 GPa. Each 1% of volume changes a by 0.54%, b by 0.20% and c by 0.29%, and the angles too.", "The r²SCAN gap changes by −23 meV when squeezed and by +28 meV when stretched, so dE/d ln V is 1.27 eV and dE/dP is −8.1 meV per GPa.", "The least direct gap changes by −22 meV when squeezed and by +26 meV when stretched, so its dE/d ln V is 1.22 eV and its dE/dP is −7.7 meV per GPa.", "The integral of the spin density's size, which is 0.15 μB per atom, changes by −0.07% when squeezed and by +0.07% when stretched, so d ln m/d ln V is 0.03.", "The remaining notes are on the crystal's structure and ground state.", "Without a U, the gap in r²SCAN of a compound with moments on an open d shell can be several times too narrow."]}, "run_times": {"this_property": ["r²SCAN relaxation in a fixed cell, 9 runs (26 atoms, 160 k-points, spin-polarised): from 64 s (2 steps) to 2.3 min (4 steps) on 16 vCPUs (AMD EPYC), summing to 14 min.", "r²SCAN single point with band energies, 3 runs (26 atoms, 160 k-points, bands at 61 k-points, spin-polarised): 42 to 64 s each on 16 vCPUs (AMD EPYC), summing to 2.6 min.", "Together these used 4.5 vCPU-hours."]}}